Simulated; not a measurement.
{"formula": "GdSF", "space_group": "P4/nmm", "property": "band gap and magnetic moments under pressure", "method": {"name": "r²SCAN, from cells of slightly less and more volume with the shape and atoms relaxed, at 0 K", "program": "dft", "known_error": "In our tests of r²SCAN on nine mostly stiff crystals without moments, the gap's dE/d ln V was on average 1.0 eV from the measured one and its dE/dP 7 meV per GPa, though a soft crystal's error per GPa can be many times that, and those tests say nothing of a magnet's slopes."}, "notes": ["The remaining notes are on the crystal's structure and ground state.", "The gap in r²SCAN is typically 20 to 30% too narrow, by our tests.", "r²SCAN can choose the wrong magnetic order, or give one to a crystal that really has none."], "values": {"gap_slope_with_pressure_meV_per_GPa": -23.1, "gap_slope_with_log_volume_eV": 2.57, "least_direct_gap_slope_with_log_volume_eV": 2.57, "log_moment_slope_with_log_volume": 0.01, "hydrostatic_bulk_modulus_GPa": 111}, "structure": {"origin_choice": 2, "cell": {"a": 3.836, "c": 6.859}, "sites": [["Gd", "2c", 0.25, 0.25, 0.2287], ["S", "2c", 0.25, 0.25, 0.6465], ["F", "2a", 0.75, 0.25, 0]], "relaxed_in": "r²SCAN", "starting_structure": "a measured one from the Crystallography Open Database"}, "ground_state": {"method": "r²SCAN", "program": "dft", "energy_above_hull_meV_per_atom": 0, "band_gap_eV": 1.75, "magnetic_order": "antiferromagnetic"}, "notes_on_the_results": {"notes": ["With 2% less and more volume (steps of 0.02 in ln V), and the shape and atoms relaxed, in the same magnetic order, the pressure changes by +2.32 and −2.13 GPa, which is a bulk modulus of 111 GPa. Each 1% of volume changes a by 0.32% and c by 0.36%.", "The r²SCAN gap changes by −53 meV when squeezed and by +49 meV when stretched, so dE/d ln V is 2.57 eV and dE/dP is −23.1 meV per GPa.", "The gap stays direct, so the least direct gap has nearly the same slope.", "The integral of the spin density's size, which is 2.37 μB per atom, changes by −0.03% when squeezed and by +0.03% when stretched, so d ln m/d ln V is 0.01."]}, "run_times": {"this_property": ["r²SCAN relaxation in a fixed cell, 7 runs (12 atoms, 180 k-points, spin-polarised): from 12 s (2 steps) to 20 s (3 steps) on 16 vCPUs, summing to 2.0 min.", "r²SCAN single point with band energies, 3 runs (12 atoms, 180 k-points, spin-polarised): from 11 s (bands at 55 k-points) to 26 s (bands at 56 k-points) on 16 vCPUs, summing to 50 s.", "Together these used 45 vCPU-minutes."]}}